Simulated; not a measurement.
{"formula": "Na2S", "space_group": "Fm-3m", "property": "the formation energy and the cohesive energy", "method": {"name": "the RPA on formation and cohesion, starting from the crystal as relaxed in r²SCAN", "program": "VASP 6.6.1", "as_run": ["VASP calculated the energy by the RPA, with exact exchange, on r²SCAN's orbitals, for the structure that r²SCAN relaxed, and moved no atom."], "by_quantity": ["formation energy, cohesive energy: RPA"], "in_general": "Exact exchange plus correlation in the random-phase approximation (RPA), on r²SCAN's orbitals, for the relaxed crystal, its elements and most free atoms, without vibrations. It takes metals and magnets. In our tests it missed 41 measured formation enthalpies by 0.05 eV per atom on average, and r²SCAN by 0.07. Twelve light insulators' cohesive energies were 0.1 to 0.4 eV per atom below the measurements in Goldzak et al. (2022). VASP gives the exchange and correlation energies. In a second check, our DFT code repeats them for the crystal and most elements, but no free atom. Our own scripts combine and extrapolate runs with several cutoffs, k-meshes, boxes and frozen cores.", "caveats": ["The error is judged from the changes with the k-mesh and from tests against a second program. The cohesive energy's error also has an allowance for the free atoms, which is largest, and partly a guess, for an open d shell. Both errors leave out the RPA's own error.", "The RPA's orbitals, r²SCAN's and not PBEsol's, were chosen here partly because they matched measured energies and volumes slightly better, in tests that may have included this crystal.", "In our tests on seven salts of Na, the RPA's formation energies on r²SCAN's orbitals were lower in VASP than in a second program, by 0.02 to 0.04 eV per atom."]}, "notes": ["VASP calculated the energy by the RPA, with exact exchange, on r²SCAN's orbitals, for the structure that r²SCAN relaxed, and moved no atom.", "The error is judged from the changes with the k-mesh and from tests against a second program. The cohesive energy's error also has an allowance for the free atoms, which is largest, and partly a guess, for an open d shell. Both errors leave out the RPA's own error. Between two forms of one formula the elements cancel, which usually leaves an error of 0.01 to 0.025 eV per atom. The calculations went as far as 64 k-points for Na₂S."], "values": {"formation_energy_by_the_RPA_in_eV_per_atom": -1.33, "cohesive_energy_by_the_RPA_in_eV_per_atom": 2.91}, "structure": {"cell": {"a": 6.511}, "sites": [["Na", "8c", 0.25, 0.25, 0.25], ["S", "4a", 0, 0, 0]], "relaxed_in": "r²SCAN", "starting_structure": "a measured one from the Crystallography Open Database"}, "notes_on_the_results": {"notes": ["Formation energy by the RPA: −1.33 ± 0.03 eV per atom, from bcc Na (space group Im-3m) and orthorhombic S₈ (space group Fddd), whose energies were found beforehand. That form of S is over our size limit for this set-up of the RPA, so its energy is taken as that of rhombohedral S₆ (space group R-3), less the 40 meV per atom by which r²SCAN+rVV10 puts that above it. Solid Na and S are as r²SCAN+rVV10 relaxed them.", "r²SCAN itself gives a formation energy of −1.274 eV per atom.", "Cohesive energy by the RPA: 2.91 ± 0.05 eV per atom, from free atoms, without zero-point motion. For comparison, it gives 1.00 for bcc Na and 2.73 for orthorhombic S₈, in eV per atom.", "r²SCAN itself gives a cohesive energy of 2.98 eV per atom. On the same structure as the RPA, exact exchange alone gives 2.0 eV per atom."], "on_the_method": {"uncertainty_of_the_calculation": {"formation energy": "0.03 eV per atom", "cohesive energy": "0.05 eV per atom"}}}, "run_times": {"this_calculation": ["Choice of k-meshes: 2 s on 4 vCPUs (AMD EPYC).", "VASP, r²SCAN ground state, 4 runs (3 atoms): from 10 s (3×3×3 k-mesh) to 23 s (864 k-points) on 16 vCPUs (AMD EPYC), summing to 60 s.", "VASP, RPA@r²SCAN total energy with its ground state (3 atoms, 32 k-points, 460 eV cutoff, all bands, 307 eV response cutoff): 8.0 min on 16 vCPUs (AMD EPYC).", "VASP, RPA@r²SCAN total energy at reduced cutoffs with its ground state, 2 runs (3 atoms, 380 eV cutoff, bands to 220 eV, 150 eV response cutoff): 61 s (32 k-points) and 98 s (4×4×4 k-mesh) on 16 vCPUs (AMD EPYC).", "Together these used 3.1 vCPU-hours."]}}